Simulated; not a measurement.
{"material": "amorphous As₂₇Si₁₀Ge₉Se₅₄", "nominal_atomic_percent": {"As": 27.0, "Ge": 9.0, "Se": 54.0, "Si": 10.0}, "how_its_cells_were_made": "A learned potential (a NEP) cooled 6 melts of about 100 atoms (starting temperature 1200 K) at 0.7 K/ps, under 0.3 GPa, and another, PET-MAD, annealed them. VASP, in r²SCAN+rVV10 without spin, then relaxed each glass's atoms and volume at 0 K. The melts were cooled under a load, which was chosen to bring six trial glasses near their measured densities. So fast a quench leaves more disorder than a real glass has, and the composition may really crystallise or unmix.", "cell": "Number 3 of 6. One cell's values scatter about the glass's.", "atoms_in_the_cell": {"As": 26, "Ge": 9, "Se": 53, "Si": 10}, "structure": {"method": "A learned potential's quench, last relaxed in r²SCAN+rVV10 by our DFT code.", "cubic_cell_side_angstrom": 14.222, "positions_angstrom": {"As": [[5.01, 10.74, 8.0], [0.58, 1.87, 6.57], [0.69, 10.43, 1.64], [2.82, 13.98, 11.57], [9.45, 9.09, 0.41], [2.05, 9.46, 8.68], [8.93, 7.61, 7.06], [0.55, 0.59, 4.45], [0.61, 12.5, 5.48], [1.13, 1.79, 14.13], [1.41, 5.64, 7.91], [6.13, 11.95, 11.2], [3.52, 6.55, 7.07], [2.42, 2.91, 1.78], [11.56, 9.31, 5.89], [3.96, 13.98, 6.09], [6.74, 10.39, 13.13], [2.36, 8.65, 6.34], [2.95, 10.91, 2.63], [11.42, 6.34, 2.14], [12.38, 1.21, 4.4], [5.52, 3.81, 7.57], [7.42, 2.13, 7.32], [6.98, 12.1, 7.33], [11.44, 13.16, 5.0], [0.4, 7.67, 9.02]], "Ge": [[3.9, 7.88, 9.08], [10.91, 13.06, 11.28], [12.0, 8.71, 2.53], [5.71, 7.75, 4.83], [1.25, 13.69, 0.85], [1.11, 3.77, 5.07], [13.04, 7.72, 13.37], [8.48, 4.79, 9.07], [8.07, 13.98, 4.8]], "Se": [[12.39, 13.82, 13.22], [0.7, 4.9, 11.69], [9.76, 9.88, 7.4], [13.75, 12.51, 2.02], [6.78, 1.76, 5.02], [11.95, 3.21, 12.52], [2.97, 4.84, 0.38], [3.24, 13.22, 2.07], [7.29, 11.87, 0.7], [6.7, 12.1, 4.77], [11.05, 6.95, 6.05], [6.18, 0.86, 1.66], [5.75, 7.1, 14.18], [3.47, 3.47, 5.02], [12.15, 4.29, 9.15], [0.75, 0.51, 10.62], [3.74, 7.23, 3.34], [14.17, 9.02, 3.45], [9.21, 3.19, 2.31], [12.89, 12.67, 6.89], [0.31, 5.89, 5.77], [0.41, 3.75, 2.79], [3.84, 9.87, 0.65], [0.93, 8.56, 12.74], [11.77, 7.06, 11.5], [4.37, 9.93, 5.77], [8.92, 9.59, 12.35], [3.3, 1.45, 13.17], [9.31, 0.8, 13.73], [9.31, 13.52, 2.81], [5.46, 13.98, 7.98], [6.07, 8.85, 9.05], [6.8, 8.99, 2.97], [1.58, 12.28, 12.99], [11.93, 9.66, 0.23], [8.88, 3.02, 10.57], [10.4, 9.9, 3.77], [13.37, 6.04, 0.76], [12.26, 1.27, 1.95], [6.16, 4.92, 9.59], [3.69, 2.65, 8.68], [6.25, 14.22, 12.13], [6.64, 3.72, 13.58], [8.82, 4.13, 6.84], [12.86, 11.5, 10.54], [9.74, 14.04, 6.52], [5.91, 4.41, 2.73], [11.7, 0.64, 9.57], [9.64, 6.68, 0.56], [2.13, 12.92, 7.33], [8.03, 11.84, 9.89], [9.32, 6.98, 9.36], [3.61, 6.84, 11.19]], "Si": [[7.28, 14.02, 14.15], [10.0, 1.16, 1.69], [11.15, 2.63, 10.41], [12.69, 4.95, 11.27], [13.87, 13.06, 11.76], [7.1, 2.95, 1.46], [5.23, 5.01, 0.64], [5.02, 8.29, 1.8], [2.96, 1.89, 6.64], [1.34, 7.01, 11.1]]}}, "density": {"method": "The volume that VASP's r²SCAN+rVV10 gave after the learned potential's quench.", "known_error": "It was about 4% under the measured density in 32 chalcogenide glasses and films.", "g_per_cm3": 4.08}, "thermal_conductivity": {"method": "Calculated by the harmonic theory of Allen and Feldman, in r²SCAN+rVV10 without spin, by our plane-wave PAW DFT code. That relaxed the cell's atoms again at its volume, to 0.003 eV/Å, and found its force constants by perturbation theory, at 300 eV and Γ. They were interpolated to 4×4×4 wavevectors, with the long-ranged forces of the Born charges. A mode's diffusivity sums its couplings to the others by the heat flux, and we gave that sum's delta function a Gaussian's standard deviation of 0.46 meV, which is four spacings of the lower half of the modes. The modes have Bose–Einstein statistics, and the structure is frozen at every temperature. Anharmonicity, the long free paths of sound waves, any electrons' heat and a film's interfaces are left out.", "known_error": "It usually reads low, and it failed its check on changes. For about 35 chalcogenide glasses and films at room temperature, it gave a median of about 0.75 of the measured value, and 0.6 to 1.15 for eight in ten. Most bulk selenides read about 0.7, as did Ge₂Sb₂Te₅, the best-measured film, while one laboratory's films and two Te-rich glasses mostly read high. It followed the changes among bulk Ge–Ga–Se glasses, but among like tellurides it did worse than assuming none. Other temperatures are unchecked, and many such glasses soften or crystallise below 600 K.", "at_300_k_w_per_m_k": 0.133, "along_x_y_and_z_at_300_k_w_per_m_k": [0.154, 0.133, 0.113], "by_temperature_w_per_m_k": {"100 K": 0.119, "150 K": 0.127, "200 K": 0.131, "250 K": 0.132, "300 K": 0.133, "400 K": 0.135, "500 K": 0.135, "600 K": 0.135}}, "dielectric_response": {"method": "Perturbation theory in r²SCAN+rVV10 by our DFT code, on one shifted k-point, with the ions' part from the harmonic modes at Γ. One soft mode can dominate that part in a cell.", "known_error": "These weren't checked against measurements, and defect levels in a quenched cell's gap can inflate them. In 99 chalcogenide cells the electronic constant was a median 6% above that of a method in VASP, and the static one 9%.", "electronic_dielectric_constant": 6.85, "static_dielectric_constant": 9.9, "mean_born_charges_e": {"As": 0.92, "Ge": 2.13, "Se": -1.25, "Si": 2.31}}, "run_times": ["r²SCAN+rVV10 relaxation, perturbation theory with a field and Allen–Feldman sums in our DFT code (98 atoms): 1,031 s on 16 vCPUs (AMD EPYC)."]}